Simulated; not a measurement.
{"formula": "MgZn4Se5", "space_group": "P3m1", "property": "surface energy and band edges", "of": {"face": "(1 0 -1 0)", "terminations": ["Mg2Zn3Se5, with Zn5Se5 at 1.17 Å beneath it as cut", "Zn5Se5, with Mg2Zn3Se5 at 1.16 Å beneath it as cut"]}, "method": {"name": "r²SCAN on a slab, with HSE06 for the band edges that are marked so", "program": "dft", "known_error": "In our tests on ten faces, ionisation energies were on average 0.4 eV off in HSE06 and 0.8 in r²SCAN, and up to 1.1 and 1.7 too low (MgO), and seven faces' affinities 0.3 and 0.4 eV off on average, and up to 0.9 and 1.2; the surface energy is untested."}, "notes": ["The cut breaks 6.0 Zn–Se (2.47 Å) and 1.5 Mg–Se (2.52 Å) bonds per nm², for the two new faces together.", "The slab's two sides differ, so its energy and stress are their means, and any pair of numbers is in the order of the terminations.", "The slab is bare and stoichiometric. A learned potential (PET-OMat) chose its cut and starting positions, from which r²SCAN relaxed it, with its middle held. A reconstruction may have been missed.", "The remaining notes are on the crystal's structure and ground state.", "The gap in r²SCAN is typically 20 to 30% too narrow, by our tests."], "values": {"mean_surface_energy_J_per_m2": 0.39, "ionisation_energy_eV": [5.84, 6.17], "electron_affinity_eV": [3.85, 4.17], "ionisation_energy_hse06_eV": [6.2, 6.51], "electron_affinity_hse06_eV": [3.68, 3.99], "mean_tensile_surface_stress_averaged_over_directions_N_per_m": 0.2, "outer_atoms_move_out_from_slab_middle_A": [{"Mg": -0.34, "Zn": -0.63, "Se": 0.13}, {"Zn": {"least": -0.64, "greatest": -0.53}, "Se": {"least": 0.08, "greatest": 0.4}}]}, "structure": {"cell": {"a": 4.038, "c": 33.209}, "sites": [["Mg", "1a", 0, 0, 0], ["Mg", "1a", 0, 0, 0.2048], ["Zn", "1a", 0, 0, 0.4056], ["Zn", "1a", 0, 0, 0.6024], ["Zn", "1a", 0, 0, 0.7992], ["Zn", "1b", "1/3", "2/3", 0.1023], ["Zn", "1b", "1/3", "2/3", 0.3073], ["Zn", "1b", "1/3", "2/3", 0.504], ["Zn", "1b", "1/3", "2/3", 0.7008], ["Zn", "1b", "1/3", "2/3", 0.8974], ["Se", "1a", 0, 0, 0.127], ["Se", "1a", 0, 0, 0.3315], ["Se", "1a", 0, 0, 0.5283], ["Se", "1a", 0, 0, 0.7251], ["Se", "1a", 0, 0, 0.9222], ["Se", "1b", "1/3", "2/3", 0.0285], ["Se", "1b", "1/3", "2/3", 0.2334], ["Se", "1b", "1/3", "2/3", 0.4299], ["Se", "1b", "1/3", "2/3", 0.6267], ["Se", "1b", "1/3", "2/3", 0.8234]], "relaxed_in": "r²SCAN", "starting_structure": "a calculated one from the Alexandria database", "slab": {"atoms": 100, "thickness_A": 17.5, "surface_cell": {"a": 4.04, "b": 33.21, "gamma": 90.0}}}, "ground_state": {"method": "r²SCAN", "program": "dft", "energy_above_hull_meV_per_atom": 14, "magnetic_order": "none"}, "run_times": {"this_property": ["The learned potential PET-OMat, first guess at the structure, which DFT may not use (20 atoms): 9 s on 4 vCPUs (AMD EPYC).", "The learned potential PET-OMat, screening and relaxations of candidate slabs, 4 runs (at most 128 atoms): from 51 s (1 face) to 6.1 min (15 faces) on 16 vCPUs (AMD EPYC), summing to 15 min.", "r²SCAN relaxation in a fixed cell, 4 runs (cell with vacuum): from 2.8 min (60 atoms, 4 k-points, 3 steps) to 4.2 h (180 atoms, 3 k-points, 5 steps) on 16 vCPUs, summing to 4.9 h.", "r²SCAN single point, 11 runs: from 35 s (40 atoms, 21 k-points) to 26 min (180 atoms, 3 k-points, cell with vacuum) on 16 vCPUs, summing to 1.9 h.", "r²SCAN single point, 2 runs (20 atoms): 52 s (36 k-points) and 69 s (35 k-points) on 4 vCPUs (AMD EPYC).", "r²SCAN single point, 6 runs (200 atoms, cell with vacuum): from 24 min (3 k-points) to 2.5 h (14 k-points) on 32 vCPUs, summing to 7.3 h.", "r²SCAN single point with band energies (180 atoms, 3 k-points, bands at 11 k-points, cell with vacuum): 33 min on 32 vCPUs (AMD EPYC).", "r²SCAN single point with band energies, 2 runs (20 atoms, bands at 1 k-point): 23 s (25 k-points) and 28 s (36 k-points) on 4 vCPUs (AMD EPYC).", "r²SCAN single point with band energies (100 atoms, 5 k-points, bands at 15 k-points, cell with vacuum): 30 min on 16 vCPUs (Intel Xeon).", "HSE06 single point, 2 runs: 3.9 min (20 atoms, 36 k-points) and 51 min (60 atoms, 3 k-points, cell with vacuum) on 16 vCPUs.", "HSE06 single point, out of memory (120 atoms, 2 k-points, cell with vacuum): 13 s on 16 vCPUs (AMD EPYC).", "Together these used 385 vCPU-hours.", "These runs were for 5 cuts of its faces together."]}}